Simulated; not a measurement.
{"formula": "Na2UO2(P2O7)", "space_group": "Pna2_1", "property": "point defect", "of": {"defect": "O vacancy", "site": ["O", "4a", 0.2247, 0.5343, 0.2505]}, "method": {"name": "r²SCAN supercell at one k-point, searched from several starting structures in PBEsol, corrected for its size, and set against HSE06's band edges", "program": "VASP 6.6.1, with our DFT code for the band edges and the permittivity, and pydefect 0.10.1 for the correction", "known_error": "Seven anion vacancies' levels were 0.6 eV from measured ones on average; formation energies were 0.5 eV off for Schottky and Frenkel pairs, nearly all in halides, and a like calculation of neutral oxygen vacancies was 0.8 eV off."}, "notes": ["The remaining notes are on the crystal's structure and ground state.", "Where empty 5f levels set the gap, that in r²SCAN can be far narrower than a hybrid functional's, and we haven't tested it against measurement.", "With spin–orbit coupling a gap in r²SCAN is usually too narrow, so it needn't be nearer the real one than the gap without."], "caution": "Some of these results are doubtful; see the notes after them.", "values": {"host_band_gap_eV": 4.31, "stable_charges": [2, 1, 0], "further_charges_may_be_stable": true, "transition_levels": [{"charges": "+2/+1", "above_valence_band_eV": 1.1, "below_conduction_band_eV": 3.21}, {"charges": "+1/0", "above_valence_band_eV": 2.94, "below_conduction_band_eV": 1.36}], "formation_energy_with_fermi_level_at_valence_band_top_eV": {"+2": -2.39, "+1": -1.29, "0": 1.65}, "formation_energy_with_fermi_level_in_mid_gap_eV": 0.86, "growth_for_these_energies": {"favours_the_defect": "most", "chemical_potentials_from_elements_at_0_K_eV": {"O": -2.16}, "in_equilibrium_with": ["solid Na₄P₂O₇ from the Materials Project", "solid UO(PO₄) (structure by analogy)"]}, "opposite_growth": {"chemical_potentials_from_elements_at_0_K_eV": {"O": -1.1}, "in_equilibrium_with": ["O₂ gas at 1000 K and 1 bar"], "adds_to_formation_energy_eV": 1.06}, "unpaired_electrons": {"+2": 0, "+1": 1, "0": 2}, "capture_of_a_carrier": {"charge_before": 0, "captures": "hole", "zero_phonon_line_eV": 2.95, "relaxation_energy_eV": 0.56, "mean_phonon_energy_meV": 101, "huang_rhys_factor": null, "classical_barrier_to_nonradiative_capture_eV": 2.51, "emission_peak_if_radiative_eV": 2.38, "emission_width_at_300_K_eV": 0.57}}, "structure": {"cell": {"a": 13.317, "b": 8.089, "c": 6.976}, "sites": [["Na", "4a", 0.0327, 0.017, 0], ["Na", "4a", 0.1643, 0.265, 0.2672], ["U", "4a", 0.2001, 0.7507, 0.2601], ["P", "4a", 0.0767, 0.3421, 0.7604], ["P", "4a", 0.0972, 0.7113, 0.7601], ["O", "4a", 0.0109, 0.8308, 0.7567], ["O", "4a", 0.0214, 0.7533, 0.2515], ["O", "4a", 0.0437, 0.5314, 0.7764], ["O", "4a", 0.14, 0.2915, 0.9337], ["O", "4a", 0.1447, 0.3164, 0.5882], ["O", "4a", 0.1762, 0.9697, 0.264], ["O", "4a", 0.1613, 0.7121, 0.5798], ["O", "4a", 0.1639, 0.7334, 0.9357], ["O", "4a", 0.2247, 0.5343, 0.2505]], "relaxed_in": "r²SCAN", "starting_structure": "a measured one from the Crystallography Open Database"}, "ground_state": {"method": "r²SCAN", "program": "our DFT code", "energy_above_hull_meV_per_atom": 0, "magnetic_order": "none"}, "notes_on_the_results": {"notes": ["Charges from +2 to 0 were calculated, in a supercell of 112 atoms whose images lie 10.7 Å apart. There, at one mean-value k-point, away from Γ, VASP relaxed eight defect structures with PBEsol, and then, with r²SCAN, the best at each charge that the defect held. A relaxation stops, often at its first step in the second functional, once it is predicted to gain under 4 meV more in the first or 8 meV in the second, and that gain is counted. One that runs out of steps may have up to 50 meV left. The size correction (after Kumagai and Oba) uses a static permittivity of 6.5 to 11.9 by axis. Of three sites it is on the one that is lowest at a charge of +2, by 0.16 and 0.46 eV in PBEsol. Its other charges were started only there, and on another site its levels may differ. Of the nine sites that O has, only three were calculated.", "Aligned by the mean electrostatic potential, HSE06's valence-band top lies 0.75 eV below r²SCAN's, and its conduction-band bottom 0.94 eV above r²SCAN's, whose gap is 2.62 eV with the supercell's settings. These values leave out spin–orbit coupling, which narrows the ground state's gap by 0.26 eV. Unless it is said below, a deep level stays put while those edges move, so its depth changes by that edge's shift.", "At a charge of +2, its nearest U (at first 1.78 Å away) moves about 0.05 Å outwards. At a charge of +1, with one unpaired electron and 92% of the atoms' spin on one U, its nearest U (at first 1.78 Å away) moves about 0.1 Å outwards. At a charge of 0, with two unpaired electrons and 79% of the atoms' spin on one U, its nearest U (at first 1.78 Å away) moves about 0.1 Å outwards.", "At a charge of 0 the defect can capture a hole from the valence-band top, which frees 2.95 eV. The atoms then move, by 2.1 amu^½ Å in mass-weighted distance, and give 0.56 eV to phonons, so the emission peaks at 2.38 eV. Of that relaxation, 0.35 eV is the correction for the cell's size, mostly for the ions' polarisation beyond it. The motion and its forces are only those within the cell. By the forces that set off that motion, the phonons' mean energy is 101 meV, and so the Huang–Rhys factor is 5.6. That makes the band 0.56 eV wide at half its height in the cold, and 0.57 eV at 300 K. The two states' parabolas cross 2.5 eV up, which is the classical barrier to capture without light. Any error in HSE06's gap passes into these energies. Stiff modes rule the phonons' mean energy, and far softer ones the atoms' motion, so that Huang–Rhys factor can't be trusted. The hole is taken from its band's edge, though by this method it first traps itself in this crystal, by 0.82 eV, which would lower the zero-phonon line by as much. In our tests in GaN, this method's emission peaks were 0.15 to 0.9 eV too low.", "Much of the conduction-band bottom lies on U, whose 5f levels r²SCAN misplaces, so the defect's levels are less sure than usual. No run was made at a negative charge, since the search stops where PBEsol shows no level of the defect's own for more electrons, so such a state isn't ruled out.", "O₂ is taken as no richer than at 1000 K and 1 bar, and all else is at 0 K. With the Fermi level less than 1.29 eV above the valence-band top its energy is below zero, so it would form until it had pushed the Fermi level back.", "Each charge's spin was chosen at a k-point that splits degenerate levels, and in PBEsol unless another came close there, so a higher one may be the true one. HSE06 often makes so wide a gap too narrow, by a few tenths of an eV or, in the widest, by over 2 eV, so levels may lie further from one edge or both than is given, and one just inside the true gap may be missed. The edges' error also passes into the formation energies of charged states, and of those with a shallow or localised carrier.", "The remaining notes are on the crystal's structure and ground state.", "The ground state's band edges weren't searched for again with spin–orbit coupling, so its gap with that may be too wide."]}, "run_times": {"this_property": ["Our DFT code, r²SCAN single point (56 atoms, 18 k-points): 14 s on 16 vCPUs (AMD EPYC).", "Our DFT code, HSE06 single point (56 atoms, 18 k-points): 4.5 min on 32 vCPUs (AMD EPYC).", "Our DFT code, r²SCAN single point with band energies (56 atoms, 32 k-points, bands at 4 k-points): 23 s on 16 vCPUs (AMD EPYC).", "Our DFT code, r²SCAN DFPT Γ-point phonons, permittivity and Born charges with their ground state (56 atoms, 24 k-points, 96-point k-mesh for the field's response in a reduced basis): 2.3 h on 16 vCPUs (AMD EPYC).", "pydefect, finite-size charge corrections, 10 runs: 2 to 3 s each on 4 vCPUs (AMD EPYC), summing to 24 s.", "Its runs, timed or not, include those on the perfect crystal, and any on an element, but not those behind its hull of competing phases."]}}